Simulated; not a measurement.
{"formula": "SrLu2S4", "space_group": "Pnma", "property": "spin–orbit splittings at the band edges", "method": {"name": "r²SCAN with spin–orbit coupling", "program": "dft", "known_error": "In our tests on 11 semiconductors with no atom heavier than tellurium, r²SCAN's split-off energies were typically 5% under the measured ones (in Carrier and Wei, arXiv:cond-mat/0403409), while its gaps are usually too narrow, and its spin splittings have had only one test against measurement (Sakano et al., arXiv:1205.3005)."}, "notes": ["The bands, and so the gap, were made self-consistent with spin–orbit coupling, with no atom moved.", "The crystal has an inversion, which with time reversal keeps every level twofold, so no band's spins are split.", "The remaining notes are on the crystal's structure and ground state.", "The gap in r²SCAN is typically 20 to 30% too narrow, by our tests."], "structure": {"cell": {"a": 11.923, "b": 3.907, "c": 14.097}, "sites": [["Sr", "4c", 0.2404, 0.25, 0.1637], ["Lu", "4c", 0.0625, 0.25, 0.3894], ["Lu", "4c", 0.0824, 0.25, 0.9006], ["S", "4c", 0.0877, 0.25, 0.5763], ["S", "4c", 0.2951, 0.25, 0.8323], ["S", "4c", 0.374, 0.25, 0.528], ["S", "4c", 0.4733, 0.25, 0.2842]], "relaxed_in": "r²SCAN", "starting_structure": "a calculated one from the Materials Project"}, "values": {"r²SCAN_gap_without_the_coupling_eV": 2.14, "r²SCAN_gap_with_the_coupling_eV": 2.13, "valence_top_at": "Γ", "conduction_bottom_at": "Γ", "valence_spin_splitting_meV": 0, "valence_spin_splitting_coefficient_α_eV_Å": 0, "conduction_spin_splitting_meV": 0, "conduction_spin_splitting_coefficient_α_eV_Å": 0}, "ground_state": {"method": "r²SCAN", "program": "dft", "energy_above_hull_meV_per_atom": 0, "magnetic_order": "none"}, "notes_on_the_results": {"notes": ["Without the coupling, neither edge is a threefold level that lies clear of the other bands, so no split-off energy is given."]}, "run_times": {"this_property": ["r²SCAN+SOC single point with band energies (28 atoms, 20 k-points, with a search for the band edges over many further k-points): 43 s on 16 vCPUs (AMD EPYC)."]}}